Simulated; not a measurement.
{"material": "amorphous Si₃N₄", "defect": "B in place of Si", "method": "These results are calculated by density functional theory, in the hybrid HSE06 unless a key names another functional. The film is modelled by 6 periodic cells, with no surface, which were chosen from 32 for a low energy, a wide gap and few dangling bonds. First learned NEP potentials quenched them from the melt at about 20 K/ps and a chosen density, with springs against gas molecules, and the learned PET-MAD-S 1.6 annealed those. r²SCAN then aged each by keeping whichever of over 100 local disturbances lowered it, and r²SCAN+rVV10 relaxed it to zero stress. Plain r²SCAN then relaxed its atoms once more. Each site is a random Si atom of a cell. The film only relaxes about the defect, and isn't melted or annealed with it, so an impurity that was there during growth may be bonded otherwise. Our plane-wave PAW DFT code relaxed each charge at fixed volume and spin, first in r²SCAN (500 eV) from distorted starts and from the neighbouring charges' structures, and then in HSE06 (450 eV) from the best of those, at Γ. Spin–orbit coupling and zero-point motion are left out. Charged cells have Kumagai and Oba's correction, and vertical levels that of Gake et al., both in our own code, with the film's dielectric constants from perturbation theory in r²SCAN, at Γ in one to three of its cells.", "known_error": "In our tests, mostly on vacancies, H and main-group guests in oxides and nitrides, a site's thermodynamic level in HSE06 moved by 0.05 eV in VASP at the same structures (root mean square), by 0.2 in a cell four times as large, and by 0.2 with 60% more starts, which moved a mean of six sites by 0.1. Most hardly moved, and a few by 1 eV or more. Those starts moved HSE06's vertical levels by 0.4 eV, and formation energies in both HSE06 and r²SCAN by 0.2, apart from two sites in Si₃N₄. Where we compared them, HSE06's gaps of such cells lay from about 1.5 eV under measured ones (SiO₂ and AlN) to about 1 over (Nb₂O₅), so whether a level near an edge is in a real film's gap isn't settled.", "check_against_measurements": "We found no measured level of an identified defect in an amorphous nitride. In HSE06, eleven vertical levels in amorphous oxides were 0.9 eV from measured absorption, photoemission and detrapping energies (root mean square), which misses our bar of 0.6, though an absorption also has the attraction that these leave out. The error in a change was 1.2 eV, against 2.1 for predicting none. HSE06's thermodynamic levels in two silicate glasses failed against redox potentials in melts: under 80% of pairs were in order, and changes were worse than predicting none. A melt compensates each charge and these cells don't, and the errors follow the defect's charge, by about 1 eV for each unit.", "definitions": "A level is the Fermi level at which two relaxed charges are equal in energy, whatever barrier lies between them. A vertical level keeps the atoms of its first charge, and has no attraction between electron and hole. Each method's edges are its own highest filled and lowest empty levels of the same cell with nothing added. They can be tail states, and they and the film's own traps can lie on the miscoordinated atoms that a fast quench leaves. U is the level at which a charge gains an electron less that at which it loses one. It is given only at sites where every carrier is on or beside the defect, and the spin on the B changes in both steps with no bond between anions made or broken, so its mean needn't be the difference of the mean levels. A carrier counts as spread if under about half of it lies in a sphere of 15 atoms' volume. So small a cell can't hold a shallow, hydrogen-like state. A state with no unpaired electron is spin-restricted. Each method has its own state of each charge, which is the lowest that it found, except that one with a spread carrier has to be 0.7 eV lower to count, and one with a carrier trapped elsewhere 0.5 eV. Charges that weren't tried can be lower, as the film itself can trap further carriers. A bond is any contact within 0.45 Å of the covalent radii's sum that no third atom bridges at over 80°. Formation energies have the Fermi level at the method's own valence edge, and exchange atoms with α-rhombohedral B and Si. They leave out what the glass itself gained, where undoing the defect shows a gain. If the B held all the change, its formal valence would be the charge plus 4.", "charges_tried": ["0", "−1"], "sites": 6, "levels": [{"charges": "0/−1", "above_valence_edge_in_hse06_ev": {"mean": 0.82, "standard_deviation": 0.25, "sites": 6}, "below_conduction_edge_in_hse06_ev": {"mean": 3.39, "standard_deviation": 0.29, "sites": 6}, "above_valence_edge_by_site_in_hse06_ev": [0.89, 0.74, 1.27, 0.57, 0.83, 0.63], "above_valence_edge_where_all_carriers_are_on_or_beside_the_defect_in_hse06_ev": {"mean": 0.91, "standard_deviation": 0.35, "sites": 3}, "above_valence_edge_in_r2scan_ev": {"mean": 0.3, "standard_deviation": 0.22, "sites": 6}, "notes_on_hse06": ["At 3 of the 6 sites the spin changes on the atoms beside the B, and hardly on the B itself.", "At 3 of the 6 sites a carrier lies mainly on the film's atoms beyond the defect's first neighbours at charge 0, in a trap that the film has anyway or that the defect made."]}], "vertical_levels": [{"from_charge": "0", "to_charge": "−1", "above_valence_edge_in_hse06_ev": {"mean": 1.92, "standard_deviation": 0.25, "sites": 3}, "below_conduction_edge_in_hse06_ev": {"mean": 2.34, "standard_deviation": 0.35, "sites": 3}, "above_valence_edge_by_site_in_hse06_ev": [1.77, null, 2.21, 1.77, null, null], "notes_on_hse06": ["At 3 of the 6 sites there is no value, as a carrier lay away from the defect, the orbital nearest the gap wasn't the defect's, the changed state wasn't found on it, or a calculation failed. The mean leaves such sites out."]}, {"from_charge": "−1", "to_charge": "0", "above_valence_edge_in_hse06_ev": {"mean": 0.24, "standard_deviation": 0.19, "sites": 2}, "below_conduction_edge_in_hse06_ev": {"mean": 4.07, "standard_deviation": 0.36, "sites": 2}, "above_valence_edge_by_site_in_hse06_ev": [0.11, null, 0.37, null, null, null], "notes_on_hse06": ["At 4 of the 6 sites there is no value, as a carrier lay away from the defect, the orbital nearest the gap wasn't the defect's, the changed state wasn't found on it, or a calculation failed. The mean leaves such sites out."]}], "states_in_hse06": [{"charge": "0", "sites_by_where_its_carriers_lie": {"on or beside the defect": 3, "some trapped elsewhere in the film": 3}, "sites_where_it_is_the_lowest_of_the_charges_tried_somewhere_in_the_gap": 6, "sites_by_unpaired_electrons": {"1": 6}, "sites_by_element_with_most_spin": {"N": 6}, "the_guests_spin_and_bonds_are_of": "the 3 of these sites with no carrier elsewhere", "spin_on_the_added_B_where_the_state_has_unpaired_electrons": {"mean": -0.01, "standard_deviation": 0.01, "sites": 3}, "bonds_of_the_added_B": {"N": {"mean_number": 3.0, "mean_length_angstrom": 1.48}}, "formation_energy_in_r2scan_ev": {"mean": 1.6, "standard_deviation": 0.99, "sites": 6}}, {"charge": "−1", "sites_where_it_is_the_lowest_of_the_charges_tried_somewhere_in_the_gap": 6, "sites_by_unpaired_electrons": {"0": 6}, "bonds_of_the_added_B": {"N": {"mean_number": 3.0, "mean_length_angstrom": 1.49}}, "formation_energy_in_r2scan_ev": {"mean": 1.9, "standard_deviation": 1.04, "sites": 6}}], "film": {"cells": 6, "atoms_in_a_cell": {"N": 64, "Si": 48}, "atoms_of_all_its_cells_by_number_of_bonds_in_r2scan": {"N": {"2": 9, "3": 355, "4": 20}, "Si": {"4": 277, "5": 11}}, "density_in_r2scan_rvv10_g_per_cm3": 3.07, "static_dielectric_constant_in_r2scan": 8.51, "electronic_dielectric_constant_in_r2scan": 4.21, "gap_in_hse06_ev": 4.21, "gap_in_r2scan_ev": 3.29, "cells_found_to_trap_one_hole_stably_with_nothing_added_in_hse06": "6 of 6", "level_of_that_hole_above_valence_edge_in_hse06_ev": {"mean": 0.37, "standard_deviation": 0.08, "sites": 6}, "cells_found_to_trap_one_electron_stably_with_nothing_added_in_hse06": "6 of 6", "level_of_that_electron_above_valence_edge_in_hse06_ev": {"mean": 3.05, "standard_deviation": 0.23, "sites": 6}}, "run_times": ["a batch of r²SCAN relaxations in our DFT code, 43 runs (112 atoms): 10 to 358 s each on 16 vCPUs (AMD EPYC).", "a batch of HSE06 relaxations in our DFT code, 25 runs (112 atoms): 22 to 482 s each on 16 vCPUs (AMD EPYC).", "a batch of HSE06 single points in our DFT code, 3 runs (112 atoms): 27 to 168 s each on 16 vCPUs (AMD EPYC)."]}